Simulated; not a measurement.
{"series": "Core levels after adsorption of the hydrides of Ge, As, Se and Br on bare Cu(111)", "what_changes": "the element", "about": "These values are gathered from the members' own records, and the series may have further members that aren't given here. A pair of members is compared in the methods that have both. The methods disagree on it if two put it in opposite orders, each by more than any stated margin, and it's otherwise too close to tell if one is within that margin. Signs are counted likewise. A percentage is null where the mean size is within the margin. Agreement between methods doesn't show that they're right.", "quantities": [{"quantity": "shift of the named atom's line from the free molecule's, in eV", "methods_and_checks": ["Plane-wave PAW DFT in VASP 6.6.1, as the difference of total energies with and without a core hole, corrected on a surface for the hole's periodic images. Each functional takes the same structure, which r²SCAN+rVV10 in our DFT code relaxed, mostly from a learned potential's proposal. Each element's binding energies are tied to one measured line, so the functionals' agreement on their size shows little, and it's their changes between members that test them. The runs have a frozen core, and on our test molecules r²SCAN's 2p shifts of Al, Si, P and S were on average 6 to 7% larger than all-electron PySCF's, by up to 0.6 eV, and some metals' were off by as large a share or more. A small shift whose initial- and final-state parts nearly cancel can be off by a larger one. A member with unlike atoms of an element gives the sort that its note names. Unless the quantity names an element, that atom can be of another element from one member to the next, as the one that binds comes first. Outside metals each face has its own zero, its vacuum level, so a change of binding energy between faces includes that of their potentials, and spectra wouldn't show it as it stands. Members can differ in their site and coverage, and their own records have the known errors."], "members": [{"member": "AsH3", "note": "3d5/2 of As in AsH3, bonded to 3 H, and to Cu of the surface; counted from free AsH3's As bonded to 3 H; its sort is unchecked against measurements", "r²SCAN": -1.37, "RPBE": -1.63, "PBEsol": -1.4}, {"member": "H2Se", "note": "3d5/2 of Se in H2Se, bonded to 2 H, and to Cu of the surface; counted from free H2Se's Se bonded to 2 H; its sort is unchecked against measurements", "r²SCAN": -1.32, "RPBE": -1.59, "PBEsol": -1.36}], "agreement": {"margin": 0.1, "all methods": {"on_each_member's_sign": {"agree": 2, "disagree": 0}, "on_each_pair's_order": {"agree": 0, "disagree": 0, "too_close_to_tell": 1}}, "RPBE against r²SCAN": {"on_each_member's_sign": {"agree": 2, "disagree": 0}, "on_each_pair's_order": {"agree": 0, "disagree": 0, "too_close_to_tell": 1}, "mean_difference": -0.265, "mean_absolute_difference_as_percent_of_the_mean_size": 19.7, "mean_absolute_difference_in_changes_between_members_as_percent_of_their_mean_size": null}, "PBEsol against r²SCAN": {"on_each_member's_sign": {"agree": 2, "disagree": 0}, "on_each_pair's_order": {"agree": 0, "disagree": 0, "too_close_to_tell": 1}, "mean_difference": -0.035, "mean_absolute_difference_as_percent_of_the_mean_size": 2.6, "mean_absolute_difference_in_changes_between_members_as_percent_of_their_mean_size": null}}}, {"quantity": "shift from the substrate's own line, of a surface atom that the species has changed, in eV", "methods_and_checks": ["Plane-wave PAW DFT in VASP 6.6.1, as the difference of total energies with and without a core hole, corrected on a surface for the hole's periodic images. Each functional takes the same structure, which r²SCAN+rVV10 in our DFT code relaxed, mostly from a learned potential's proposal. Each element's binding energies are tied to one measured line, so the functionals' agreement on their size shows little, and it's their changes between members that test them. The runs have a frozen core, and on our test molecules r²SCAN's 2p shifts of Al, Si, P and S were on average 6 to 7% larger than all-electron PySCF's, by up to 0.6 eV, and some metals' were off by as large a share or more. A small shift whose initial- and final-state parts nearly cancel can be off by a larger one. A member with unlike atoms of an element gives the sort that its note names. Unless the quantity names an element, that atom can be of another element from one member to the next, as the one that binds comes first. Outside metals each face has its own zero, its vacuum level, so a change of binding energy between faces includes that of their potentials, and spectra wouldn't show it as it stands. Members can differ in their site and coverage, and their own records have the known errors."], "members": [{"member": "AsH3", "note": "2p3/2 of surface Cu bonded to 9 Cu, and to As of the species; its sort is unchecked against measurements", "r²SCAN": 0.18, "RPBE": 0.18, "PBEsol": 0.17}, {"member": "H2Se", "note": "2p3/2 of surface Cu bonded to 9 Cu, and to Se of the species; its sort is unchecked against measurements", "r²SCAN": -0.02, "RPBE": -0.02, "PBEsol": -0.02}], "agreement": {"margin": 0.1, "all methods": {"on_each_member's_sign": {"agree": 1, "disagree": 0, "too_close_to_tell": 1}, "on_each_pair's_order": {"agree": 1, "disagree": 0}}, "RPBE against r²SCAN": {"on_each_member's_sign": {"agree": 1, "disagree": 0, "too_close_to_tell": 1}, "on_each_pair's_order": {"agree": 1, "disagree": 0}, "mean_difference": 0.0, "mean_absolute_difference_as_percent_of_the_mean_size": null, "mean_absolute_difference_in_changes_between_members_as_percent_of_their_mean_size": 0.0}, "PBEsol against r²SCAN": {"on_each_member's_sign": {"agree": 1, "disagree": 0, "too_close_to_tell": 1}, "on_each_pair's_order": {"agree": 1, "disagree": 0}, "mean_difference": -0.005, "mean_absolute_difference_as_percent_of_the_mean_size": null, "mean_absolute_difference_in_changes_between_members_as_percent_of_their_mean_size": 5.0}}}]}